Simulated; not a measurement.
{"formula": "LiTiSi2O6", "space_group": "C2/c", "property": "lattice thermal conductivity", "of": {"temperature_K": 300}, "method": {"name": "harmonic phonons by finite displacements in r²SCAN+U", "program": "Our DFT code for the forces and phonopy 4.13 for the interpolation, with our own scripts for the force constants and sums", "known_error": "In our tests of r²SCAN, 11 of 136 crystals with a measured structure had an imaginary mode, and in 7 crystals whose lowest mode was at 20i to 73i cm⁻¹, VASP's lay within 9 cm⁻¹ of it."}, "notes": ["Wavevectors q are in the reciprocal axes of the conventional cell.", "The remaining notes are on the crystal's structure and ground state.", "The measured crystal that matches it was made under high pressure, and may be only metastable at normal pressure.", "r²SCAN+U can choose the wrong magnetic order, or give one to a crystal that really has none.", "A U can give moments to a compound with one d electron that really has none, as it does the metal SrVO₃, and VO₂, whose ions really pair."], "caution": "The crystal's structure or ground state is in some doubt; see the notes after the results.", "values": {"conductivity_W_per_m_K": null}, "structure": {"cell": {"a": 9.617, "b": 8.879, "c": 5.335, "beta": 109.93}, "sites": [["Li", "4e", 0, 0.2503, 0.25], ["Ti", "4e", 0, 0.5987, 0.25], ["Si", "8f", 0.1992, 0.088, 0.7266], ["O", "8f", 0.1193, 0.4159, 0.1586], ["O", "8f", 0.1255, 0.2513, 0.6558], ["O", "8f", 0.1433, -0.0079, 0.4498]], "relaxed_in": "r²SCAN+U (U = 1.4 eV on Ti)", "starting_structure": "a measured one from the Crystallography Open Database"}, "ground_state": {"method": "r²SCAN+U", "program": "our DFT code", "energy_above_hull_meV_per_atom": 0, "magnetic_order": "ferromagnetic", "kind_of_order_is_decided_in_this_method": false}, "notes_on_the_results": {"notes": ["No conductivity was calculated, since the Boltzmann equation needs every phonon to be real.", "There are imaginary modes at 1 of the 6 wavevectors that were calculated. The lowest calculated mode is 79i cm⁻¹ at the zone-boundary point q = (1, 0, 0). It has 93% of its kinetic energy on O. O moves furthest. So the crystal would distort at 0 K, unless zero-point motion prevents it. Heat can make such a structure stable, which harmonic phonons can't show.", "The remaining notes are on the crystal's structure and ground state.", "The magnetic order is undecided, since the lowest states are too close to rank with confidence."]}, "run_times": {"this_property": ["Our DFT code, r²SCAN+U single point, 139 runs (spin-polarised): from 23 s (20 atoms, 128 k-points) to 3.2 min (40 atoms, 64 k-points) on 16 vCPUs, summing to 2.2 h.", "Our DFT code, PBEsol+U single point, 4 runs (20 atoms, spin-polarised): from 8 s (30 k-points, light settings) to 13 s (45 k-points) on 4 vCPUs (AMD EPYC), summing to 44 s.", "Our DFT code, PBEsol+U single point (20 atoms, 175 k-points, spin-polarised): 14 s on 16 vCPUs (AMD EPYC).", "Our DFT code, PBEsol+U search for the lowest filling of the orbitals, 2 runs (20 atoms, 12 k-points, spin-polarised, light settings): 6 s to 1.7 min each on 4 vCPUs (AMD EPYC).", "Our DFT code, PBEsol+U relaxation (20 atoms, 45 k-points, spin-polarised, 7 steps): 14 s on 16 vCPUs (AMD EPYC).", "Our DFT code, PBEsol+U single point with band energies, 2 runs (20 atoms, 175 k-points, spin-polarised): 13 s (bands at 43 k-points) and 20 s (bands at 108 k-points) on 16 vCPUs (AMD EPYC).", "Our DFT code, PBEsol+U DFPT permittivity and Born charges with their ground state (20 atoms, 45 k-points, 96-point k-mesh for the field's response in a reduced basis, 360-point k-mesh for the sum of the electric susceptibility, spin-polarised): 2.5 min on 16 vCPUs (AMD EPYC).", "phonopy, phonon spectrum and thermal properties from given force constants (20 atoms): 6 s on 4 vCPUs (AMD EPYC).", "phonopy, phonon density of states from given force constants (20 atoms): 3 s on 4 vCPUs (AMD EPYC).", "Together these used 37 vCPU-hours."]}}